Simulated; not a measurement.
{"material": "amorphous La₀.₈Zr₀.₂O₀.₉₇N₀.₄₂ on GaN", "family": "amorphous insulators on GaN and silicon carbide", "design": {"channel": "GaN", "host": "La", "guest": "Zr", "share": 0.2, "nitrogen": 0.3}, "what": "one periodic stack of amorphous La₀.₈Zr₀.₂O₀.₉₇N₀.₄₂ and GaN(0001), with two interfaces", "formula": "Ga120La33Zr8H18N139O46", "method": "Quenched from the melt with the learned potential PET-MAD, and partly relaxed in r²SCAN with the channel's inner planes held. The barriers use this stack's line-up, HSE06 edges for the channel, and dielectric-dependent PBE0 edges for the vibrating glass. The channel is two mirrored halves, whose backs are capped with hydrogen and face each other across a gap.", "check_against_measurements": {"summary": "Barriers for holes were compared with 18 photoemission values from three groups, mostly of simple oxides on GaN. A change of insulator within one group's values was 0.63 eV off, against 1.03 eV for predicting no change, but among the metal oxides alone it was hardly better than predicting no change. Barriers for electrons failed the same check (1.6 eV off, no better than no change), and oxynitrides, the interface's own dipole and the other properties are unchecked.", "properties": {"barrier for holes": {"bar": "missed, with an error in a change of 0.63 eV, where 0.5 was allowed and predicting no change gives 1.03", "least_change_taken_as_resolved": "0.65 eV"}}, "failed": {"barrier for electrons": "an error in a change of 1.63 eV, against a bar of 0.50 and 1.60 for predicting no change"}}, "known_limit": "Against 12 measured cases on GaN and SiC, ten of this method's conduction edges were within about 0.8 eV, as often high as low. MgO's was about 3 eV too low, and that of an oxide of Al and Ti 1.5 eV too high. So a change in the barrier for electrons between insulators was no better than predicting none.", "caveats": ["By our own rule, a cell is partly crystallised if its cations' strongest Bragg peak is over half a perfect crystal's. Glassy ones have 0.15 to 0.4 of it, and some lie between.", "The hybrid's gaps of these glasses can miss those of real films by about 2 eV either way. Silica's is 9.9 eV against a measured 8.9 (Afanas'ev and Stesmans, 2000), and MgO's barriers on GaN are 2.3 eV for holes and 0.1 for electrons, against a measured 1.2 and 2.8 (Supardan and colleagues, 2019)."], "against_photoemission": "This very pair wasn't compared. In the check's La₂O₃ on GaN, the barrier for holes is 0.97 eV below one group's measured value. Nitrogen moves the valence edge, and this design may miss by another amount.", "quench_ps": 13.8, "partly_crystallised": false, "strongest_bragg_peak_of_the_cations": 0.234, "barriers_ev": {"electrons": 0.883, "holes": -0.695}, "r2scan_gap_at_one_k_point_ev": 1.264, "largest_force_left_ev_angstrom": 0.081, "structure_from_learned_potential": {"lattice_angstrom": [[9.567, 5.524, 0.0], [-9.567, 5.524, 0.0], [0.0, 0.0, 49.08]], "sites_fractional": [["Ga", 0.0055, 0.4941, 0.5725], ["Ga", 0.1693, 0.828, 0.5724], ["Ga", 0.9915, 0.002, 0.5721], ["Ga", 0.1716, 0.3327, 0.5745], ["Ga", 0.3341, 0.6673, 0.562], ["Ga", 0.339, 0.1694, 0.5752], ["Ga", 0.5097, 0.5068, 0.5765], ["Ga", 0.6564, 0.8355, 0.5714], ["Ga", 0.4962, 0.9984, 0.5617], ["Ga", 0.6675, 0.332, 0.5632], ["Ga", 0.843, 0.6697, 0.5755], ["Ga", 0.8281, 0.1717, 0.575], ["N", 0.1647, 0.664, 0.5571], ["N", 0.3295, 0.9996, 0.5583], ["N", 0.169, 0.1658, 0.5602], ["N", 0.3392, 0.5008, 0.5599], ["N", 0.4965, 0.8339, 0.5538], ["N", 0.5011, 0.3372, 0.559], ["N", 0.6737, 0.6713, 0.5604], ["N", 0.826, 0.0037, 0.5591], ["N", 0.6646, 0.1643, 0.556], ["N", 0.8391, 0.4998, 0.5594], ["N", 0.0045, 0.8366, 0.5601], ["N", 0.0029, 0.3284, 0.5594], ["Ga", 0.1642, 0.6666, 0.5173], ["Ga", 0.3295, 0.0003, 0.518], ["Ga", 0.1663, 0.1662, 0.52], ["Ga", 0.3339, 0.4963, 0.5186], ["Ga", 0.5017, 0.8332, 0.5149], ["Ga", 0.4973, 0.3338, 0.5186], ["Ga", 0.6679, 0.6668, 0.5202], ["Ga", 0.8328, 0.0009, 0.5194], ["Ga", 0.6693, 0.1669, 0.5162], ["Ga", 0.8366, 0.5033, 0.5184], ["Ga", 0.9996, 0.834, 0.5197], ["Ga", 0.0007, 0.3319, 0.5196], ["N", 0.0, 0.5, 0.5057], ["N", 0.1667, 0.8333, 0.5057], ["N", 0.0, 0.0, 0.5057], ["N", 0.1667, 0.3333, 0.5057], ["N", 0.3333, 0.6667, 0.5057], ["N", 0.3333, 0.1667, 0.5057], ["N", 0.5, 0.5, 0.5057], ["N", 0.6667, 0.8333, 0.5057], ["N", 0.5, 0.0, 0.5057], ["N", 0.6667, 0.3333, 0.5057], ["N", 0.8333, 0.6667, 0.5057], ["N", 0.8333, 0.1667, 0.5057], ["Ga", 0.0, 0.5, 0.4658], ["Ga", 0.1667, 0.8333, 0.4658], ["Ga", 0.0, 0.0, 0.4658], ["Ga", 0.1667, 0.3333, 0.4658], ["Ga", 0.3333, 0.6667, 0.4658], ["Ga", 0.3333, 0.1667, 0.4658], ["Ga", 0.5, 0.5, 0.4658], ["Ga", 0.6667, 0.8333, 0.4658], ["Ga", 0.5, 0.0, 0.4658], ["Ga", 0.6667, 0.3333, 0.4658], ["Ga", 0.8333, 0.6667, 0.4658], ["Ga", 0.8333, 0.1667, 0.4658], ["N", 0.1667, 0.6667, 0.4528], ["N", 0.3333, 1.0, 0.4528], ["N", 0.1667, 0.1667, 0.4528], ["N", 0.3333, 0.5, 0.4528], ["N", 0.5, 0.8333, 0.4528], ["N", 0.5, 0.3333, 0.4528], ["N", 0.6667, 0.6667, 0.4528], ["N", 0.8333, 1.0, 0.4528], ["N", 0.6667, 0.1667, 0.4528], ["N", 0.8333, 0.5, 0.4528], ["N", 0.0, 0.8333, 0.4528], ["N", 1.0, 0.3333, 0.4528], ["Ga", 0.1667, 0.6667, 0.4129], ["Ga", 0.3333, 1.0, 0.4129], ["Ga", 0.1667, 0.1667, 0.4129], ["Ga", 0.3333, 0.5, 0.4129], ["Ga", 0.5, 0.8333, 0.4129], ["Ga", 0.5, 0.3333, 0.4129], ["Ga", 0.6667, 0.6667, 0.4129], ["Ga", 0.8333, 1.0, 0.4129], ["Ga", 0.6667, 0.1667, 0.4129], ["Ga", 0.8333, 0.5, 0.4129], ["Ga", 0.0, 0.8333, 0.4129], ["Ga", 1.0, 0.3333, 0.4129], ["N", 0.0, 0.5, 0.3999], ["N", 0.1667, 0.8333, 0.3999], ["N", 0.0, 0.0, 0.3999], ["N", 0.1667, 0.3333, 0.3999], ["N", 0.3333, 0.6667, 0.3999], ["N", 0.3333, 0.1667, 0.3999], ["N", 0.5, 0.5, 0.3999], ["N", 0.6667, 0.8333, 0.3999], ["N", 0.5, 0.0, 0.3999], ["N", 0.6667, 0.3333, 0.3999], ["N", 0.8333, 0.6667, 0.3999], ["N", 0.8333, 0.1667, 0.3999], ["Ga", 0.0, 0.5, 0.36], ["Ga", 0.1667, 0.8333, 0.36], ["Ga", 0.0, 0.0, 0.36], ["Ga", 0.1667, 0.3333, 0.36], ["Ga", 0.3333, 0.6667, 0.36], ["Ga", 0.3333, 0.1667, 0.36], ["Ga", 0.5, 0.5, 0.36], ["Ga", 0.6667, 0.8333, 0.36], ["Ga", 0.5, 0.0, 0.36], ["Ga", 0.6667, 0.3333, 0.36], ["Ga", 0.8333, 0.6667, 0.36], ["Ga", 0.8333, 0.1667, 0.36], ["N", 0.1667, 0.6667, 0.347], ["N", 0.3333, 1.0, 0.347], ["N", 0.1667, 0.1667, 0.347], ["N", 0.3333, 0.5, 0.347], ["N", 0.5, 0.8333, 0.347], ["N", 0.5, 0.3333, 0.347], ["N", 0.6667, 0.6667, 0.347], ["N", 0.8333, 1.0, 0.347], ["N", 0.6667, 0.1667, 0.347], ["N", 0.8333, 0.5, 0.347], ["N", 0.0, 0.8333, 0.347], ["N", 1.0, 0.3333, 0.347], ["H", 0.3333, 1.0, 0.3262], ["H", 0.1667, 0.1667, 0.3262], ["H", 0.3333, 0.5, 0.3262], ["H", 0.5, 0.8333, 0.3262], ["H", 0.6667, 0.6667, 0.3262], ["H", 0.6667, 0.1667, 0.3262], ["H", 0.8333, 0.5, 0.3262], ["H", 0.0, 0.8333, 0.3262], ["H", 1.0, 0.3333, 0.3262], ["Ga", 0.0236, 0.5035, 0.0002], ["Ga", 0.1702, 0.8458, 0.0016], ["Ga", 0.997, 0.0046, 0.9994], ["Ga", 0.1821, 0.3325, 0.9993], ["Ga", 0.3104, 0.6554, 0.9996], ["Ga", 0.3374, 0.189, 0.002], ["Ga", 0.4802, 0.482, 0.0013], ["Ga", 0.6597, 0.8189, 0.9978], ["Ga", 0.4997, 0.9975, 0.9989], ["Ga", 0.6746, 0.3399, 0.0018], ["Ga", 0.8447, 0.667, 0.0], ["Ga", 0.8329, 0.1635, 0.9976], ["N", 0.1665, 0.6811, 0.0159], ["N", 0.3405, 0.0145, 0.0117], ["N", 0.1618, 0.1621, 0.0151], ["N", 0.3312, 0.5046, 0.015], ["N", 0.4915, 0.8245, 0.0104], ["N", 0.5096, 0.3369, 0.0155], ["N", 0.6634, 0.6527, 0.0112], ["N", 0.8238, 0.9926, 0.0112], ["N", 0.6685, 0.1662, 0.0117], ["N", 0.8483, 0.5005, 0.0125], ["N", 0.9997, 0.8403, 0.0129], ["N", 0.0045, 0.3253, 0.0113], ["Ga", 0.1668, 0.6683, 0.0543], ["Ga", 0.3347, 0.0021, 0.0526], ["Ga", 0.1654, 0.1658, 0.0539], ["Ga", 0.3329, 0.5008, 0.054], ["Ga", 0.4985, 0.8314, 0.0518], ["Ga", 0.5013, 0.3339, 0.0545], ["Ga", 0.6663, 0.6646, 0.0521], ["Ga", 0.8321, 0.9991, 0.052], ["Ga", 0.6672, 0.1662, 0.0524], ["Ga", 0.8362, 0.5007, 0.0528], ["Ga", 0.0001, 0.8347, 0.0529], ["Ga", 0.0004, 0.3315, 0.0521], ["N", 0.0, 0.5, 0.066], ["N", 0.1667, 0.8333, 0.066], ["N", 0.0, 0.0, 0.066], ["N", 0.1667, 0.3333, 0.066], ["N", 0.3333, 0.6667, 0.066], ["N", 0.3333, 0.1667, 0.066], ["N", 0.5, 0.5, 0.066], ["N", 0.6667, 0.8333, 0.066], ["N", 0.5, 0.0, 0.066], ["N", 0.6667, 0.3333, 0.066], ["N", 0.8333, 0.6667, 0.066], ["N", 0.8333, 0.1667, 0.066], ["Ga", 0.0, 0.5, 0.1058], ["Ga", 0.1667, 0.8333, 0.1058], ["Ga", 0.0, 0.0, 0.1058], ["Ga", 0.1667, 0.3333, 0.1058], ["Ga", 0.3333, 0.6667, 0.1058], ["Ga", 0.3333, 0.1667, 0.1058], ["Ga", 0.5, 0.5, 0.1058], ["Ga", 0.6667, 0.8333, 0.1058], ["Ga", 0.5, 0.0, 0.1058], ["Ga", 0.6667, 0.3333, 0.1058], ["Ga", 0.8333, 0.6667, 0.1058], ["Ga", 0.8333, 0.1667, 0.1058], ["N", 0.1667, 0.6667, 0.1189], ["N", 0.3333, 1.0, 0.1189], ["N", 0.1667, 0.1667, 0.1189], ["N", 0.3333, 0.5, 0.1189], ["N", 0.5, 0.8333, 0.1189], ["N", 0.5, 0.3333, 0.1189], ["N", 0.6667, 0.6667, 0.1189], ["N", 0.8333, 1.0, 0.1189], ["N", 0.6667, 0.1667, 0.1189], ["N", 0.8333, 0.5, 0.1189], ["N", 0.0, 0.8333, 0.1189], ["N", 1.0, 0.3333, 0.1189], ["Ga", 0.1667, 0.6667, 0.1588], ["Ga", 0.3333, 1.0, 0.1588], ["Ga", 0.1667, 0.1667, 0.1588], ["Ga", 0.3333, 0.5, 0.1588], ["Ga", 0.5, 0.8333, 0.1588], ["Ga", 0.5, 0.3333, 0.1588], ["Ga", 0.6667, 0.6667, 0.1588], ["Ga", 0.8333, 1.0, 0.1588], ["Ga", 0.6667, 0.1667, 0.1588], ["Ga", 0.8333, 0.5, 0.1588], ["Ga", 0.0, 0.8333, 0.1588], ["Ga", 1.0, 0.3333, 0.1588], ["N", 0.0, 0.5, 0.1718], ["N", 0.1667, 0.8333, 0.1718], ["N", 0.0, 0.0, 0.1718], ["N", 0.1667, 0.3333, 0.1718], ["N", 0.3333, 0.6667, 0.1718], ["N", 0.3333, 0.1667, 0.1718], ["N", 0.5, 0.5, 0.1718], ["N", 0.6667, 0.8333, 0.1718], ["N", 0.5, 0.0, 0.1718], ["N", 0.6667, 0.3333, 0.1718], ["N", 0.8333, 0.6667, 0.1718], ["N", 0.8333, 0.1667, 0.1718], ["Ga", 0.0, 0.5, 0.2117], ["Ga", 0.1667, 0.8333, 0.2117], ["Ga", 0.0, 0.0, 0.2117], ["Ga", 0.1667, 0.3333, 0.2117], ["Ga", 0.3333, 0.6667, 0.2117], ["Ga", 0.3333, 0.1667, 0.2117], ["Ga", 0.5, 0.5, 0.2117], ["Ga", 0.6667, 0.8333, 0.2117], ["Ga", 0.5, 0.0, 0.2117], ["Ga", 0.6667, 0.3333, 0.2117], ["Ga", 0.8333, 0.6667, 0.2117], ["Ga", 0.8333, 0.1667, 0.2117], ["N", 0.1667, 0.6667, 0.2247], ["N", 0.3333, 1.0, 0.2247], ["N", 0.1667, 0.1667, 0.2247], ["N", 0.3333, 0.5, 0.2247], ["N", 0.5, 0.8333, 0.2247], ["N", 0.5, 0.3333, 0.2247], ["N", 0.6667, 0.6667, 0.2247], ["N", 0.8333, 1.0, 0.2247], ["N", 0.6667, 0.1667, 0.2247], ["N", 0.8333, 0.5, 0.2247], ["N", 0.0, 0.8333, 0.2247], ["N", 1.0, 0.3333, 0.2247], ["H", 0.3333, 1.0, 0.2455], ["H", 0.1667, 0.1667, 0.2455], ["H", 0.3333, 0.5, 0.2455], ["H", 0.5, 0.8333, 0.2455], ["H", 0.6667, 0.6667, 0.2455], ["H", 0.6667, 0.1667, 0.2455], ["H", 0.8333, 0.5, 0.2455], ["H", 0.0, 0.8333, 0.2455], ["H", 1.0, 0.3333, 0.2455], ["N", 0.575, 0.3004, 0.7293], ["N", 0.4757, 0.5799, 0.9158], ["La", 0.1465, 0.1151, 0.7079], ["La", 0.5902, 0.0105, 0.6299], ["O", 0.0419, 0.3196, 0.8465], ["La", 0.8537, 0.2141, 0.8077], ["O", 0.7253, 0.2264, 0.9069], ["O", 0.8359, 0.9974, 0.7995], ["N", 0.2618, 0.6393, 0.7204], ["N", 0.162, 0.5507, 0.9694], ["O", 0.2732, 0.3659, 0.7162], ["Zr", 0.1945, 0.4791, 0.6905], ["O", 0.6189, 0.51, 0.7921], ["N", 0.5777, 0.8236, 0.6062], ["La", 0.6648, 0.8831, 0.6939], ["O", 0.8756, 0.6681, 0.9626], ["O", 0.5423, 0.018, 0.7067], ["N", 0.5179, 0.5059, 0.6149], ["O", 0.1922, 0.8093, 0.6096], ["N", 0.8813, 0.5496, 0.7241], ["La", 0.349, 0.6149, 0.6288], ["La", 0.6545, 0.5676, 0.9446], ["O", 0.9107, 0.9293, 0.7062], ["La", 0.5128, 0.4594, 0.7015], ["La", 0.5574, 0.5445, 0.8756], ["O", 0.4895, 0.9081, 0.8886], ["N", 0.6097, 0.777, 0.7381], ["O", 0.3598, 0.5906, 0.7802], ["La", 0.126, 0.775, 0.7524], ["N", 0.256, 0.9783, 0.7203], ["La", 0.6169, 0.7167, 0.8082], ["N", 0.9843, 0.8318, 0.7738], ["O", 0.9941, 0.3188, 0.6871], ["O", 0.7875, 0.9512, 0.9066], ["O", 0.7731, 0.004, 0.6527], ["La", 0.1443, 0.9819, 0.6294], ["La", 0.2148, 0.5245, 0.8228], ["Zr", 0.0399, 0.6354, 0.636], ["O", 0.4154, 0.2946, 0.8617], ["Zr", 0.2655, 0.7918, 0.88], ["La", 0.2985, 0.8231, 0.6868], ["O", 0.1977, 0.345, 0.6121], ["La", 0.158, 0.2205, 0.8715], ["La", 0.7349, 0.4298, 0.7654], ["O", 0.516, 0.9978, 0.9606], ["N", 0.5293, 0.3447, 0.6637], ["La", 0.9766, 0.2156, 0.6381], ["Zr", 0.4578, 0.078, 0.7357], ["La", 0.9153, 0.3617, 0.8778], ["La", 0.1645, 0.3737, 0.7599], ["Zr", 0.6385, 0.1886, 0.9432], ["Zr", 0.9296, 0.1086, 0.9304], ["La", 0.7874, 0.3512, 0.6983], ["La", 0.8982, 0.7173, 0.6928], ["La", 0.5129, 0.1521, 0.8769], ["O", 0.4594, 0.1604, 0.9227], ["La", 0.5153, 0.8125, 0.9299], ["N", 0.0422, 0.2893, 0.908], ["La", 0.85, 0.9202, 0.7546], ["O", 0.055, 0.1406, 0.7503], ["O", 0.4743, 0.82, 0.6607], ["O", 0.2007, 0.296, 0.8022], ["O", 0.9618, 0.0001, 0.6097], ["O", 0.8171, 0.1632, 0.9584], ["O", 0.2668, 0.6822, 0.9157], ["N", 0.1813, 0.6061, 0.6604], ["N", 0.3638, 0.1686, 0.6129], ["O", 0.3366, 0.9559, 0.853], ["O", 0.0298, 0.0135, 0.8513], ["La", 0.9257, 0.8416, 0.8856], ["O", 0.3465, 0.477, 0.6654], ["O", 0.5347, 0.8543, 0.8243], ["O", 0.1726, 0.1644, 0.6584], ["O", 0.321, 0.107, 0.7992], ["O", 0.7667, 0.605, 0.902], ["O", 0.6868, 0.6854, 0.6761], ["O", 0.6463, 0.772, 0.9613], ["O", 0.0222, 0.0591, 0.9621], ["O", 0.1829, 0.8696, 0.9635], ["O", 0.4281, 0.5387, 0.8351], ["Zr", 0.3653, 0.3228, 0.6388], ["O", 0.0939, 0.8116, 0.6635], ["La", 0.248, 0.459, 0.9352], ["La", 0.6861, 0.4186, 0.6277], ["N", 0.865, 0.6587, 0.6137], ["O", 0.0824, 0.0621, 0.9086], ["O", 0.6677, 0.3558, 0.9635], ["N", 0.7202, 0.1868, 0.8484], ["La", 0.6834, 0.9578, 0.8619], ["La", 0.2358, 0.0727, 0.9417], ["La", 0.4636, 0.009, 0.8079], ["O", 0.717, 0.7589, 0.8531], ["O", 0.6588, 0.2013, 0.7829], ["O", 0.1265, 0.8238, 0.9011], ["N", 0.7877, 0.2045, 0.6108], ["La", 0.4217, 0.3365, 0.8127], ["O", 0.0226, 0.4303, 0.7872], ["Zr", 0.4179, 0.7352, 0.7507], ["O", 0.0543, 0.509, 0.6084], ["La", 0.7368, 0.7757, 0.6299], ["La", 0.0669, 0.6694, 0.9405], ["La", 0.0832, 0.0299, 0.804], ["N", 0.3876, 0.8985, 0.7635], ["N", 0.3314, 0.3302, 0.9718], ["O", 0.8643, 0.5104, 0.6613], ["O", 0.1474, 0.6206, 0.8585]]}, "structure_after_r2scan": {"lattice_angstrom": [[9.567, 5.524, 0.0], [-9.567, 5.524, 0.0], [0.0, 0.0, 49.08]], "sites_fractional": [["Ga", 0.0055, 0.4946, 0.5727], ["Ga", 0.1678, 0.827, 0.573], ["Ga", 0.9888, 0.001, 0.5723], ["Ga", 0.1684, 0.3314, 0.5748], ["Ga", 0.3403, 0.6721, 0.5645], ["Ga", 0.337, 0.1681, 0.5759], ["Ga", 0.5057, 0.5053, 0.5771], ["Ga", 0.6531, 0.8353, 0.5714], ["Ga", 0.497, 0.9973, 0.563], ["Ga", 0.6687, 0.3306, 0.5644], ["Ga", 0.8402, 0.668, 0.576], ["Ga", 0.8251, 0.1701, 0.5753], ["N", 0.1678, 0.6646, 0.5577], ["N", 0.3297, 0.9987, 0.5589], ["N", 0.1672, 0.1652, 0.5603], ["N", 0.3368, 0.5005, 0.5601], ["N", 0.4977, 0.8355, 0.5528], ["N", 0.5016, 0.3361, 0.5597], ["N", 0.6709, 0.6706, 0.5606], ["N", 0.8242, 0.0025, 0.559], ["N", 0.6637, 0.1635, 0.5557], ["N", 0.8389, 0.4998, 0.5592], ["N", 0.0029, 0.8358, 0.5602], ["N", 0.0009, 0.3279, 0.5595], ["Ga", 0.1653, 0.6667, 0.5181], ["Ga", 0.33, 0.0002, 0.5186], ["Ga", 0.1662, 0.1663, 0.5203], ["Ga", 0.3335, 0.4972, 0.5193], ["Ga", 0.5011, 0.8331, 0.5149], ["Ga", 0.4977, 0.3338, 0.5193], ["Ga", 0.6676, 0.6668, 0.5206], ["Ga", 0.8322, 0.0009, 0.5196], ["Ga", 0.6687, 0.1666, 0.5165], ["Ga", 0.8363, 0.503, 0.5188], ["Ga", 0.9995, 0.8338, 0.5201], ["Ga", 0.0004, 0.3319, 0.5199], ["N", 0.0, 0.5, 0.5057], ["N", 0.1667, 0.8333, 0.5057], ["N", 0.0, 0.0, 0.5057], ["N", 0.1667, 0.3333, 0.5057], ["N", 0.3333, 0.6667, 0.5057], ["N", 0.3333, 0.1667, 0.5057], ["N", 0.5, 0.5, 0.5057], ["N", 0.6667, 0.8333, 0.5057], ["N", 0.5, 0.0, 0.5057], ["N", 0.6667, 0.3333, 0.5057], ["N", 0.8333, 0.6667, 0.5057], ["N", 0.8333, 0.1667, 0.5057], ["Ga", 0.0, 0.5, 0.4658], ["Ga", 0.1667, 0.8333, 0.4658], ["Ga", 0.0, 0.0, 0.4658], ["Ga", 0.1667, 0.3333, 0.4658], ["Ga", 0.3333, 0.6667, 0.4658], ["Ga", 0.3333, 0.1667, 0.4658], ["Ga", 0.5, 0.5, 0.4658], ["Ga", 0.6667, 0.8333, 0.4658], ["Ga", 0.5, 0.0, 0.4658], ["Ga", 0.6667, 0.3333, 0.4658], ["Ga", 0.8333, 0.6667, 0.4658], ["Ga", 0.8333, 0.1667, 0.4658], ["N", 0.1667, 0.6667, 0.4528], ["N", 0.3333, 1.0, 0.4528], ["N", 0.1667, 0.1667, 0.4528], ["N", 0.3333, 0.5, 0.4528], ["N", 0.5, 0.8333, 0.4528], ["N", 0.5, 0.3333, 0.4528], ["N", 0.6667, 0.6667, 0.4528], ["N", 0.8333, 1.0, 0.4528], ["N", 0.6667, 0.1667, 0.4528], ["N", 0.8333, 0.5, 0.4528], ["N", 0.0, 0.8333, 0.4528], ["N", 1.0, 0.3333, 0.4528], ["Ga", 0.1667, 0.6667, 0.4129], ["Ga", 0.3333, 1.0, 0.4129], ["Ga", 0.1667, 0.1667, 0.4129], ["Ga", 0.3333, 0.5, 0.4129], ["Ga", 0.5, 0.8333, 0.4129], ["Ga", 0.5, 0.3333, 0.4129], ["Ga", 0.6667, 0.6667, 0.4129], ["Ga", 0.8333, 1.0, 0.4129], ["Ga", 0.6667, 0.1667, 0.4129], ["Ga", 0.8333, 0.5, 0.4129], ["Ga", 0.0, 0.8333, 0.4129], ["Ga", 1.0, 0.3333, 0.4129], ["N", 0.0, 0.5, 0.3999], ["N", 0.1667, 0.8333, 0.3999], ["N", 0.0, 0.0, 0.3999], ["N", 0.1667, 0.3333, 0.3999], ["N", 0.3333, 0.6667, 0.3999], ["N", 0.3333, 0.1667, 0.3999], ["N", 0.5, 0.5, 0.3999], ["N", 0.6667, 0.8333, 0.3999], ["N", 0.5, 0.0, 0.3999], ["N", 0.6667, 0.3333, 0.3999], ["N", 0.8333, 0.6667, 0.3999], ["N", 0.8333, 0.1667, 0.3999], ["Ga", 0.0, 0.5, 0.36], ["Ga", 0.1667, 0.8333, 0.36], ["Ga", 0.0, 0.0, 0.36], ["Ga", 0.1667, 0.3333, 0.36], ["Ga", 0.3333, 0.6667, 0.36], ["Ga", 0.3333, 0.1667, 0.36], ["Ga", 0.5, 0.5, 0.36], ["Ga", 0.6667, 0.8333, 0.36], ["Ga", 0.5, 0.0, 0.36], ["Ga", 0.6667, 0.3333, 0.36], ["Ga", 0.8333, 0.6667, 0.36], ["Ga", 0.8333, 0.1667, 0.36], ["N", 0.1667, 0.6667, 0.347], ["N", 0.3333, 1.0, 0.347], ["N", 0.1667, 0.1667, 0.347], ["N", 0.3333, 0.5, 0.347], ["N", 0.5, 0.8333, 0.347], ["N", 0.5, 0.3333, 0.347], ["N", 0.6667, 0.6667, 0.347], ["N", 0.8333, 1.0, 0.347], ["N", 0.6667, 0.1667, 0.347], ["N", 0.8333, 0.5, 0.347], ["N", 0.0, 0.8333, 0.347], ["N", 1.0, 0.3333, 0.347], ["H", 0.3333, 1.0, 0.3262], ["H", 0.1667, 0.1667, 0.3262], ["H", 0.3333, 0.5, 0.3262], ["H", 0.5, 0.8333, 0.3262], ["H", 0.6667, 0.6667, 0.3262], ["H", 0.6667, 0.1667, 0.3262], ["H", 0.8333, 0.5, 0.3262], ["H", 0.0, 0.8333, 0.3262], ["H", 1.0, 0.3333, 0.3262], ["Ga", 0.0224, 0.5026, 0.0004], ["Ga", 0.1689, 0.844, 0.0016], ["Ga", 0.9975, 0.0054, 0.9989], ["Ga", 0.1823, 0.3346, 0.9991], ["Ga", 0.3096, 0.6549, 0.9996], ["Ga", 0.3369, 0.1909, 0.0008], ["Ga", 0.4797, 0.4827, 0.0012], ["Ga", 0.6584, 0.8177, 0.9981], ["Ga", 0.4984, 0.9962, 0.9989], ["Ga", 0.6732, 0.3391, 0.0022], ["Ga", 0.8434, 0.6661, 0.9999], ["Ga", 0.8316, 0.1625, 0.9975], ["N", 0.1657, 0.6802, 0.0161], ["N", 0.3393, 0.0143, 0.0114], ["N", 0.1616, 0.1626, 0.0148], ["N", 0.3309, 0.5056, 0.0154], ["N", 0.4912, 0.8243, 0.0109], ["N", 0.5086, 0.3366, 0.0156], ["N", 0.6638, 0.6527, 0.0116], ["N", 0.8237, 0.9922, 0.0112], ["N", 0.6677, 0.1654, 0.012], ["N", 0.8474, 0.4999, 0.0127], ["N", 0.9989, 0.8402, 0.0129], ["N", 0.0032, 0.3244, 0.0116], ["Ga", 0.1668, 0.6683, 0.0543], ["Ga", 0.3348, 0.0028, 0.0521], ["Ga", 0.1655, 0.1659, 0.0535], ["Ga", 0.3328, 0.5009, 0.0539], ["Ga", 0.4982, 0.8311, 0.0516], ["Ga", 0.5009, 0.3337, 0.0542], ["Ga", 0.6661, 0.6642, 0.052], ["Ga", 0.8321, 0.9991, 0.0517], ["Ga", 0.6671, 0.1661, 0.0522], ["Ga", 0.8362, 0.5007, 0.0526], ["Ga", 0.9999, 0.8348, 0.0526], ["Ga", 0.0004, 0.3312, 0.0519], ["N", 0.0, 0.5, 0.066], ["N", 0.1667, 0.8333, 0.066], ["N", 0.0, 0.0, 0.066], ["N", 0.1667, 0.3333, 0.066], ["N", 0.3333, 0.6667, 0.066], ["N", 0.3333, 0.1667, 0.066], ["N", 0.5, 0.5, 0.066], ["N", 0.6667, 0.8333, 0.066], ["N", 0.5, 0.0, 0.066], ["N", 0.6667, 0.3333, 0.066], ["N", 0.8333, 0.6667, 0.066], ["N", 0.8333, 0.1667, 0.066], ["Ga", 0.0, 0.5, 0.1058], ["Ga", 0.1667, 0.8333, 0.1058], ["Ga", 0.0, 0.0, 0.1058], ["Ga", 0.1667, 0.3333, 0.1058], ["Ga", 0.3333, 0.6667, 0.1058], ["Ga", 0.3333, 0.1667, 0.1058], ["Ga", 0.5, 0.5, 0.1058], ["Ga", 0.6667, 0.8333, 0.1058], ["Ga", 0.5, 0.0, 0.1058], ["Ga", 0.6667, 0.3333, 0.1058], ["Ga", 0.8333, 0.6667, 0.1058], ["Ga", 0.8333, 0.1667, 0.1058], ["N", 0.1667, 0.6667, 0.1189], ["N", 0.3333, 1.0, 0.1189], ["N", 0.1667, 0.1667, 0.1189], ["N", 0.3333, 0.5, 0.1189], ["N", 0.5, 0.8333, 0.1189], ["N", 0.5, 0.3333, 0.1189], ["N", 0.6667, 0.6667, 0.1189], ["N", 0.8333, 1.0, 0.1189], ["N", 0.6667, 0.1667, 0.1189], ["N", 0.8333, 0.5, 0.1189], ["N", 0.0, 0.8333, 0.1189], ["N", 1.0, 0.3333, 0.1189], ["Ga", 0.1667, 0.6667, 0.1588], ["Ga", 0.3333, 1.0, 0.1588], ["Ga", 0.1667, 0.1667, 0.1588], ["Ga", 0.3333, 0.5, 0.1588], ["Ga", 0.5, 0.8333, 0.1588], ["Ga", 0.5, 0.3333, 0.1588], ["Ga", 0.6667, 0.6667, 0.1588], ["Ga", 0.8333, 1.0, 0.1588], ["Ga", 0.6667, 0.1667, 0.1588], ["Ga", 0.8333, 0.5, 0.1588], ["Ga", 0.0, 0.8333, 0.1588], ["Ga", 1.0, 0.3333, 0.1588], ["N", 0.0, 0.5, 0.1718], ["N", 0.1667, 0.8333, 0.1718], ["N", 0.0, 0.0, 0.1718], ["N", 0.1667, 0.3333, 0.1718], ["N", 0.3333, 0.6667, 0.1718], ["N", 0.3333, 0.1667, 0.1718], ["N", 0.5, 0.5, 0.1718], ["N", 0.6667, 0.8333, 0.1718], ["N", 0.5, 0.0, 0.1718], ["N", 0.6667, 0.3333, 0.1718], ["N", 0.8333, 0.6667, 0.1718], ["N", 0.8333, 0.1667, 0.1718], ["Ga", 0.0, 0.5, 0.2117], ["Ga", 0.1667, 0.8333, 0.2117], ["Ga", 0.0, 0.0, 0.2117], ["Ga", 0.1667, 0.3333, 0.2117], ["Ga", 0.3333, 0.6667, 0.2117], ["Ga", 0.3333, 0.1667, 0.2117], ["Ga", 0.5, 0.5, 0.2117], ["Ga", 0.6667, 0.8333, 0.2117], ["Ga", 0.5, 0.0, 0.2117], ["Ga", 0.6667, 0.3333, 0.2117], ["Ga", 0.8333, 0.6667, 0.2117], ["Ga", 0.8333, 0.1667, 0.2117], ["N", 0.1667, 0.6667, 0.2247], ["N", 0.3333, 1.0, 0.2247], ["N", 0.1667, 0.1667, 0.2247], ["N", 0.3333, 0.5, 0.2247], ["N", 0.5, 0.8333, 0.2247], ["N", 0.5, 0.3333, 0.2247], ["N", 0.6667, 0.6667, 0.2247], ["N", 0.8333, 1.0, 0.2247], ["N", 0.6667, 0.1667, 0.2247], ["N", 0.8333, 0.5, 0.2247], ["N", 0.0, 0.8333, 0.2247], ["N", 1.0, 0.3333, 0.2247], ["H", 0.3333, 1.0, 0.2455], ["H", 0.1667, 0.1667, 0.2455], ["H", 0.3333, 0.5, 0.2455], ["H", 0.5, 0.8333, 0.2455], ["H", 0.6667, 0.6667, 0.2455], ["H", 0.6667, 0.1667, 0.2455], ["H", 0.8333, 0.5, 0.2455], ["H", 0.0, 0.8333, 0.2455], ["H", 1.0, 0.3333, 0.2455], ["N", 0.5472, 0.2869, 0.7306], ["N", 0.4766, 0.5776, 0.9151], ["La", 0.1263, 0.1051, 0.7095], ["La", 0.5794, 0.0059, 0.6314], ["O", 0.0372, 0.3242, 0.8465], ["La", 0.8464, 0.2128, 0.8084], ["O", 0.7252, 0.2396, 0.9081], ["O", 0.7989, 0.9796, 0.801], ["N", 0.2437, 0.6309, 0.7205], ["N", 0.1613, 0.5468, 0.9701], ["O", 0.2539, 0.3564, 0.7172], ["Zr", 0.1748, 0.4692, 0.6911], ["O", 0.6025, 0.5029, 0.7934], ["N", 0.5556, 0.8164, 0.6048], ["La", 0.65, 0.8738, 0.6943], ["O", 0.8727, 0.6619, 0.9629], ["O", 0.5237, 0.0064, 0.7061], ["N", 0.508, 0.5022, 0.6157], ["O", 0.1808, 0.805, 0.6101], ["N", 0.851, 0.5325, 0.7233], ["La", 0.3294, 0.6066, 0.6298], ["La", 0.6522, 0.5639, 0.9434], ["O", 0.892, 0.9219, 0.7077], ["La", 0.4947, 0.4504, 0.7033], ["La", 0.5537, 0.5379, 0.8746], ["O", 0.4877, 0.9112, 0.8888], ["N", 0.5915, 0.7626, 0.7384], ["O", 0.3464, 0.5866, 0.7804], ["La", 0.1075, 0.7632, 0.7536], ["N", 0.2337, 0.9632, 0.7205], ["La", 0.5973, 0.7079, 0.8075], ["N", 0.9658, 0.823, 0.7739], ["O", 0.9754, 0.3071, 0.6874], ["O", 0.7789, 0.9498, 0.9065], ["O", 0.7604, 0.9973, 0.6527], ["La", 0.132, 0.9764, 0.6297], ["La", 0.2088, 0.5312, 0.8234], ["Zr", 0.0224, 0.628, 0.6364], ["O", 0.409, 0.2889, 0.8623], ["Zr", 0.2645, 0.7955, 0.8806], ["La", 0.2837, 0.8159, 0.6864], ["O", 0.1867, 0.3391, 0.6124], ["La", 0.1497, 0.2196, 0.8701], ["La", 0.7137, 0.42, 0.7657], ["O", 0.515, 0.9924, 0.961], ["N", 0.5158, 0.3391, 0.6643], ["La", 0.9656, 0.208, 0.6392], ["Zr", 0.4359, 0.065, 0.7352], ["La", 0.9134, 0.3662, 0.8781], ["La", 0.1491, 0.3682, 0.7607], ["Zr", 0.6335, 0.1858, 0.9436], ["Zr", 0.9275, 0.1061, 0.9299], ["La", 0.7632, 0.3389, 0.6976], ["La", 0.8836, 0.7103, 0.6936], ["La", 0.5124, 0.1507, 0.877], ["O", 0.4543, 0.1539, 0.9235], ["La", 0.5192, 0.8128, 0.9289], ["N", 0.0402, 0.2901, 0.9083], ["La", 0.828, 0.9094, 0.7557], ["O", 0.0338, 0.131, 0.7526], ["O", 0.4616, 0.807, 0.6603], ["O", 0.1845, 0.2869, 0.8027], ["O", 0.9538, 0.9982, 0.6095], ["O", 0.8151, 0.1604, 0.9588], ["O", 0.2665, 0.682, 0.9161], ["N", 0.1629, 0.5968, 0.6612], ["N", 0.3562, 0.1656, 0.6137], ["O", 0.328, 0.9572, 0.8542], ["O", 0.0105, 0.0135, 0.8505], ["La", 0.9191, 0.8387, 0.8842], ["O", 0.3266, 0.4655, 0.6661], ["O", 0.4972, 0.8292, 0.8268], ["O", 0.159, 0.1571, 0.6591], ["O", 0.303, 0.0931, 0.8], ["O", 0.7677, 0.6056, 0.9014], ["O", 0.6735, 0.6795, 0.6761], ["O", 0.6377, 0.7628, 0.9622], ["O", 0.0227, 0.0579, 0.9618], ["O", 0.1782, 0.8582, 0.9639], ["O", 0.4108, 0.5253, 0.836], ["Zr", 0.3518, 0.3174, 0.6398], ["O", 0.077, 0.8029, 0.663], ["La", 0.2486, 0.4593, 0.9345], ["La", 0.6677, 0.4074, 0.6281], ["N", 0.8523, 0.6537, 0.6141], ["O", 0.0696, 0.0559, 0.9076], ["O", 0.6628, 0.3516, 0.9643], ["N", 0.7168, 0.1813, 0.8494], ["La", 0.6781, 0.9499, 0.8601], ["La", 0.2233, 0.0486, 0.9382], ["La", 0.4519, 0.0008, 0.8076], ["O", 0.7086, 0.7507, 0.8527], ["O", 0.6498, 0.2032, 0.7858], ["O", 0.1318, 0.8337, 0.9036], ["N", 0.7744, 0.1973, 0.6105], ["La", 0.4053, 0.3262, 0.8131], ["O", 0.0146, 0.433, 0.7879], ["Zr", 0.4013, 0.7267, 0.7501], ["O", 0.0482, 0.5071, 0.6087], ["La", 0.7144, 0.7594, 0.6302], ["La", 0.0628, 0.6603, 0.94], ["La", 0.0682, 0.0237, 0.8029], ["N", 0.3749, 0.8914, 0.7637], ["N", 0.3349, 0.337, 0.9726], ["O", 0.8482, 0.5013, 0.6609], ["O", 0.1376, 0.6234, 0.86]]}, "definitions": "The barrier for holes is the channel's valence edge less the insulator's, and that for electrons is the insulator's conduction edge less the channel's. By our own rule, the glass's valence edge passes over one filled level for every 20 anions, which in oxides usually puts it 0.2 to 0.7 eV under the highest, and with nitrogen can put it further. Its conduction edge passes over up to as many empty levels that are spread over fewer than ten atoms.", "run_times": ["r²SCAN and HSE06 on the channel's crystal (4 atoms): 11 s on 16 vCPUs (Intel Xeon).", "melt, quench and vibrations of the glass with PET-MAD, 6 runs (96 atoms): 1,643 to 3,954 s each on 4 vCPUs (AMD EPYC).", "r²SCAN relaxation of the glass in the DFT code, 6 runs (96 atoms): 347 to 2,919 s each on 16 vCPUs (AMD EPYC, Intel Xeon).", "levels of the glass in the DFT code, once with HSE06 and twice with dielectric-dependent PBE0, 6 runs (96 atoms): 234 to 746 s each on 16 vCPUs (AMD EPYC, Intel Xeon).", "melt and quench of the insulator on the channel with PET-MAD, 10 runs (274 atoms): 564 to 1,805 s each on 16 vCPUs (AMD EPYC, Intel Xeon).", "r²SCAN relaxation of the stack in the DFT code, 10 runs (364 atoms): 614 to 1,422 s each on 16 vCPUs (AMD EPYC, Intel Xeon)."]}